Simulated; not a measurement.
{"formula": "Cr6NiIr5", "space_group": "Immm", "property": "plasma frequency and Fermi velocity", "method": {"name": "r²SCAN", "program": "The DFT code and BoltzTraP2 26.3.1", "known_error": "In our tests on 28 metals, its plasma frequencies missed the measured ones by 13% in the median and were mostly too high, most of all in the magnets Fe and FeSn, at 1.7 and 2.6 times the measured."}, "notes": ["BoltzTraP2 interpolated the bands from 5525 irreducible k-points. The sums over the Fermi surface are at 300 K, without spin–orbit coupling. The plasma frequency is Drude's, unscreened. All electrons are taken to have one mean free path λ, which isn't calculated. Correlations that make electrons heavier are left out.", "These are the figures of the magnetic order that is given, and can change much with that order.", "The remaining notes are on the crystal's structure and ground state.", "r²SCAN puts the magnetic metals Cr, Fe and Co too low in energy beside many of their compounds, so one that has been made can seem unstable, most of all where that element is among its competing phases.", "r²SCAN can give a metal moments that are too large, or that the real one lacks, and can choose the wrong order.", "r²SCAN's large moments on Cr made several metals' volumes over 5% too large in our tests."], "values": {"plasma_frequency_eV": 3.71, "rms_fermi_velocity_1e5_m_per_s": 2.42, "resistivity_times_mean_free_path_1e-16_ohm_m2": 9.72, "lowest_plasma_frequency_eV": 3.18, "highest_plasma_frequency_eV": 4.27, "resistivity_times_mean_free_path_along_best_axis_1e-16_ohm_m2": 7.48, "resistivity_times_mean_free_path_along_worst_axis_1e-16_ohm_m2": 13.3}, "structure": {"cell": {"a": 3.795, "b": 7.398, "c": 11.37}, "sites": [["Cr", "4g", 0, 0.2473, 0], ["Cr", "8l", 0, 0.251, 0.3349], ["Ni", "2b", 0, 0.5, 0.5], ["Ir", "2c", 0.5, 0.5, 0], ["Ir", "4i", 0, 0, 0.1608], ["Ir", "4j", 0.5, 0, 0.331]], "relaxed_in": "r²SCAN", "starting_structure": "a calculated one from the Alexandria database"}, "ground_state": {"method": "r²SCAN", "program": "dft", "energy_above_hull_meV_per_atom": 6, "magnetic_order": "antiferromagnetic"}, "notes_on_the_results": {"notes": ["The plasma frequency is 4.27 eV along a, 3.59 along b and 3.18 along c, with a root mean square of 3.71. On their own k-mesh, these sums have 1.19 states per eV and atom at the Fermi level.", "The resistivity times λ is 7.48 × 10⁻¹⁶ Ω m² along a, 10.0 along b and 13.3 along c, with a harmonic mean of 9.72."]}, "run_times": {"this_property": ["r²SCAN single point with band energies, 50 runs (24 atoms, 270 k-points, spin-polarised): from 59 s (bands at 150 k-points) to 2.9 min (bands at 160 k-points) on 16 vCPUs, summing to 76 min.", "BoltzTraP2, band interpolation and Boltzmann transport, 5 runs (24 atoms): from 5 s (42 bands, 50 irreducible k-points) to 36 s (46 bands, 2,052 irreducible k-points) on 4 vCPUs (Intel Xeon), summing to 68 s.", "BoltzTraP2, band interpolation and Boltzmann transport (24 atoms, 46 bands, 5,525 irreducible k-points): 3.2 min on 32 vCPUs (AMD EPYC).", "Together these used 22 vCPU-hours."]}}